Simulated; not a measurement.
{"formula": "Cu2CdSnSe4", "space_group": "I-42m", "property": "relaxed structure and ground state", "method": {"name": "r²SCANh", "program": "dft", "in_general": "The crystal is relaxed with density functional theory in a plane-wave PAW code, using r²SCANh, a hybrid of r²SCAN with a tenth of exact exchange, with spin. DFT starts from a learned potential's guess (PET-MAD or PET-OMat) where that lies near the starting structure, and from the starting structure too where the guess goes far. A few collinear magnetic orders are tried wherever a moment survives, and the relaxation keeps the starting symmetry unless such an order lowers it. All this is at 0 K, for perfectly ordered crystals, without zero-point energy, spin–orbit coupling, a Hubbard U or long-range dispersion forces. Here r²SCAN relaxes each crystal first and searches its magnetic orders. r²SCANh then relaxes it again on a coarser k-mesh, and its energy is corrected to the usual mesh by the change that r²SCAN shows between the two. That leaves an error of about 2 meV per atom in an insulator, and up to 20 in a metal. Where both functionals give a crystal no moments and a gap of over 0.15 eV, and r²SCAN shows that the coarser mesh displaces its structure, that is corrected in the same way."}, "structure": {"cell": {"a": 5.85, "c": 11.439}, "sites": [["Cu", "4d", 0, 0.5, 0.25], ["Cd", "2a", 0, 0, 0], ["Sn", "2b", 0, 0, 0.5], ["Se", "8i", 0.243, 0.243, 0.3611]], "relaxed_in": "r²SCANh", "starting_structure": "a measured one from the Crystallography Open Database", "before_relaxation": {"space_group": "I-42m", "cell": {"a": 5.834, "c": 11.404}, "sites": [["Cu", "4d", 0, 0.5, 0.25], ["Cd", "2a", 0, 0, 0], ["Sn", "2b", 0, 0, 0.5], ["Se", "8i", 0.2379, 0.2379, 0.3624]]}}, "values": {"volume_Å3_per_atom": 24.46, "density_g_per_cm3": 5.72, "formation_energy_eV_per_atom": -0.499, "band_gap_eV": 0.56, "least_direct_gap_eV": 0.56, "magnetic_order": "none"}, "measured": ["Measured at an unlisted temperature: a = 5.834 Å and c = 11.404 Å (Olekseyuk et al., Journal of Alloys and Compounds 340, 141, 2002; COD 1531985). The relaxed volume is 0.9% larger. In the measured cell, the relaxed fractional coordinates put every atom within 0.05 Å of its measured place."], "notes_on_the_results": {"notes": ["Relaxed Cu₂CdSnSe₄: space group I-42m, 8 atoms in the primitive cell, 24.46 Å³ per atom, 5.72 g/cm³", "Neighbours: Cu has 4 Se at 2.43 Å [CuSe₄ tetrahedron, angles 106 to 117°]. Cd has 4 Se at 2.65 Å [CdSe₄ tetrahedron]. Sn has 4 Se at 2.56 Å [SnSe₄ tetrahedron, angles 103 to 113°]. Se has 2 Cu at 2.43 Å, 1 Sn at 2.56 Å and 1 Cd at 2.65 Å.", "Formation energy: −0.499 eV per atom, from fcc Cu (space group Fm-3m), hcp Cd (space group P6_3/mmc), grey Sn (space group Fd-3m) and trigonal Se (space group P3_121).", "Magnetism: no moments. No lower state with moments came from a search in r²SCAN, or from a start with high spins in r²SCANh.", "r²SCAN had relaxed the crystal to 24.55 Å³ per atom.", "Band gap (r²SCANh): 0.56 eV, direct, at Γ. On this structure r²SCAN has no gap."]}, "run_times": {"this_calculation": ["r²SCAN single point, 7 runs (8 atoms): from 11 s (200 k-points, light settings) to 39 s (432 k-points) on 4 vCPUs (Intel Xeon), summing to 2.4 min.", "r²SCAN relaxation (8 atoms, 200 k-points, 4 steps): 31 s on 4 vCPUs (Intel Xeon).", "r²SCANh single point, 3 runs (8 atoms, 75 k-points): from 12 s to 1.9 min (spin-polarised) on 16 vCPUs (AMD EPYC), summing to 2.4 min.", "r²SCANh single point, 3 runs (8 atoms, 75 k-points): from 34 s to 2.0 min on 16 vCPUs, summing to 4.2 min.", "PBEsol+U single point (8 atoms, 16 k-points, spin-polarised): 6 s on 4 vCPUs (Intel Xeon).", "r²SCANh relaxation (8 atoms, 75 k-points, 4 steps): 46 s on 16 vCPUs (Intel Xeon).", "r²SCAN single point with band energies, 3 runs (8 atoms, 245 k-points): from 12 s (bands at 3 k-points) to 39 s (bands at 105 k-points) on 4 vCPUs, summing to 73 s.", "r²SCAN single point with band energies (8 atoms, 245 k-points, bands at 336 k-points): 19 s on 16 vCPUs (AMD EPYC).", "r²SCANh single point with band energies, 2 runs (8 atoms, 75 k-points): 31 s (bands at 3 k-points) and 36 s (bands at 2 k-points) on 16 vCPUs (AMD EPYC).", "Together these used 2.6 vCPU-hours."]}}